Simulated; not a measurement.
{"formula": "CsKV2Cl8", "space_group": "R-3", "property": "band gap", "method": {"name": "HSE06, without phonons or spin–orbit coupling", "program": "dft", "known_error": "In our tests on 44 magnetic insulators of 3d metals, HSE06 missed the measured gap, mostly an edge of absorption, by 0.7 eV on average, and was usually too wide."}, "notes": ["Excitations within a partly filled d shell can absorb light far below this gap.", "Coordinates of k are in the reciprocal axes of the conventional cell.", "The remaining notes are on the crystal's structure and ground state.", "r²SCAN+U+rVV10 can choose the wrong magnetic order, or give one to a crystal that really has none."], "caution": "The crystal's structure or ground state is in some doubt; see the notes after the results.", "values": {"band_gap_eV": 3.6, "gap_type": "direct", "valence_top_at": "zone-boundary point k = (0, 0.5, 1)", "conduction_bottom_at": "zone-boundary point k = (0, 0.5, 1)", "least_direct_gap_eV": 3.6, "sizes_of_the_largest_moments_within_atomic_spheres_μB": {"V": 1.66}}, "structure": {"cell": {"a": 6.731, "c": 28.022}, "sites": [["Cs", "3a", 0, 0, 0], ["K", "3b", 0, 0, 0.5], ["V", "6c", 0, 0, 0.2548], ["Cl", "6c", 0, 0, 0.3345], ["Cl", "18f", -0.0037, 0.3809, 0.4375]], "relaxed_in": "r²SCAN+U+rVV10 (U = 1 eV on V)", "starting_structure": "a calculated one from the Alexandria database"}, "ground_state": {"method": "r²SCAN+U+rVV10", "program": "dft", "energy_above_hull_meV_per_atom": 86, "band_gap_eV": 2.31, "magnetic_order": "ferromagnetic", "kind_of_order_is_decided_in_this_method": false}, "notes_on_the_results": {"notes": ["Both edges belong to the majority spin.", "The conduction bands are as low at a point near k = (0, 0.38, 1.33), to within 0.01 eV.", "The remaining notes are on the crystal's structure and ground state.", "The magnetic order is undecided, since the lowest states are too close to rank with confidence.", "The gap depends on the order: in r²SCAN+U+rVV10 and on the same k-points, another state, with opposed spins and no net moment, has a gap that is 0.05 eV wider."]}, "run_times": {"this_property": ["HSE06 single point with band energies (12 atoms, 25 k-points, bands at 5 k-points, spin-polarised): 50 s on 16 vCPUs (Intel Xeon)."]}}